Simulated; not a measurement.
{"series": "Capture at the (-1/-2) level of F_i in wurtzite GaN, alone and with a neighbouring defect", "what_changes": "the neighbour", "about": "These values are gathered from the members' own records, and the series may have further members that aren't given here. A pair of members is compared in the methods that have both. The methods disagree on it if two put it in opposite orders, each by more than any stated margin, and it's otherwise too close to tell if one is within that margin. Signs are counted likewise. A percentage is null where the mean size is within the margin. Agreement between methods doesn't show that they're right.", "quantities": [{"quantity": "the level above the valence band, in eV", "methods_and_checks": ["DFT, in supercells of 120 to 224 sites, with the screened hybrid HSE06, r²SCAN with 1/ε∞ of exact exchange (DD-r²SCAN), the middle-range hybrid HISS and plain r²SCAN. Each has its own band edges and its own curves, along the line between the two charges' minima. A small v is a vacancy. HSE06's levels passed their lab check, missing 55 measured ones, mostly in Si, Ge and GaN, by 0.13 eV on average (10% of the gap), while HISS's and r²SCAN's failed it. HSE06's differences within a host missed by 0.14 eV, nearly their own mean size, its only three in oxides were about 0.4 eV too shallow, and no gate oxide or silicon nitride was checked."], "members": [{"member": "v_Ga–F_i", "note": "Its own record has further notes.", "HSE06": 1.96, "DD-r²SCAN": 2.27, "HISS": 2.41, "r²SCAN": 1.5}, {"member": "Li_Ga–F_i", "note": "Its own record has further notes.", "HSE06": 2.16, "DD-r²SCAN": 2.12, "HISS": 2.46, "r²SCAN": 1.37}, {"member": "Be_Ga–F_i", "note": "Its own record has further notes.", "HSE06": 2.19, "DD-r²SCAN": 2.48, "HISS": 2.64, "r²SCAN": 1.69}, {"member": "F_i–F_i", "HSE06": 2.11, "DD-r²SCAN": 2.42, "HISS": 2.58, "r²SCAN": 1.62}, {"member": "Mg_Ga–F_i", "HSE06": 1.38, "DD-r²SCAN": 1.65, "HISS": 1.82, "r²SCAN": 0.86}, {"member": "Ca_Ga–F_i", "note": "Its own record has further notes.", "HSE06": 1.35, "DD-r²SCAN": 1.63, "HISS": 1.75, "r²SCAN": 0.89}, {"member": "Mn_Ga–F_i", "note": "Its own record has further notes. It's outside the gap in r²SCAN.", "HSE06": 3.0, "DD-r²SCAN": 3.14, "HISS": 3.11, "r²SCAN": 2.77}, {"member": "Cd_Ga–F_i", "note": "Its own record has further notes.", "HSE06": 1.2, "DD-r²SCAN": 1.47, "HISS": 1.59, "r²SCAN": 0.76}], "agreement": {"margin": 0.03, "all methods": {"on_each_member's_sign": {"agree": 8, "disagree": 0}, "on_each_pair's_order": {"agree": 24, "disagree": 2, "too_close_to_tell": 2}}, "DD-r²SCAN against HSE06": {"on_each_member's_sign": {"agree": 8, "disagree": 0}, "on_each_pair's_order": {"agree": 24, "disagree": 2, "too_close_to_tell": 2}, "mean_difference": 0.229, "mean_absolute_difference_as_percent_of_the_mean_size": 12.4, "mean_absolute_difference_in_changes_between_members_as_percent_of_their_mean_size": 17.5}, "HISS against HSE06": {"on_each_member's_sign": {"agree": 8, "disagree": 0}, "on_each_pair's_order": {"agree": 25, "disagree": 1, "too_close_to_tell": 2}, "mean_difference": 0.376, "mean_absolute_difference_as_percent_of_the_mean_size": 19.6, "mean_absolute_difference_in_changes_between_members_as_percent_of_their_mean_size": 18.1}, "r²SCAN against HSE06": {"on_each_member's_sign": {"agree": 8, "disagree": 0}, "on_each_pair's_order": {"agree": 24, "disagree": 2, "too_close_to_tell": 2}, "mean_difference": -0.486, "mean_absolute_difference_as_percent_of_the_mean_size": 25.3, "mean_absolute_difference_in_changes_between_members_as_percent_of_their_mean_size": 23.2}}}, {"quantity": "the mean of the two charges' relaxation energies, in eV", "methods_and_checks": ["DFT, in supercells of 120 to 224 sites, with the screened hybrid HSE06, r²SCAN with 1/ε∞ of exact exchange (DD-r²SCAN), the middle-range hybrid HISS and plain r²SCAN. Each has its own band edges and its own curves, along the line between the two charges' minima. A small v is a vacancy. These missed their lab check: 20 in HSE06, mostly in GaN, were too large by 0.17 eV on average (53% of their mean), as an offset and not a factor, though changes within a host were good to 28%."], "members": [{"member": "v_Ga–F_i", "note": "Its own record has further notes.", "HSE06": 0.62, "DD-r²SCAN": 0.67, "r²SCAN": 0.42}, {"member": "Li_Ga–F_i", "note": "Its own record has further notes. HSE06's, DD-r²SCAN's, HISS's and r²SCAN's rest on an extended curve.", "HSE06": 3.14, "DD-r²SCAN": 3.2, "HISS": 3.77}, {"member": "Be_Ga–F_i", "note": "Its own record has further notes.", "HSE06": 1.16, "DD-r²SCAN": 1.21, "HISS": 1.3, "r²SCAN": 1.05}, {"member": "F_i–F_i", "HSE06": 1.06, "DD-r²SCAN": 1.12, "HISS": 1.22, "r²SCAN": 0.96}, {"member": "Mg_Ga–F_i", "note": "HSE06's, DD-r²SCAN's and r²SCAN's rest on an extended curve.", "HSE06": 1.25, "DD-r²SCAN": 1.29, "HISS": 1.39, "r²SCAN": 1.12}, {"member": "Ca_Ga–F_i", "note": "Its own record has further notes.", "HSE06": 0.74, "DD-r²SCAN": 0.78, "HISS": 0.88}, {"member": "Mn_Ga–F_i", "note": "Its own record has further notes. r²SCAN's rests on an extended curve.", "HSE06": 0.95, "DD-r²SCAN": 0.95, "HISS": 1.05, "r²SCAN": 0.78}, {"member": "Cd_Ga–F_i", "note": "Its own record has further notes.", "HISS": 0.96, "r²SCAN": 0.46}]}, {"quantity": "the classical barrier to capturing an electron, in eV, where the level is in the gap and the curves give one under 2.5", "methods_and_checks": ["DFT, in supercells of 120 to 224 sites, with the screened hybrid HSE06, r²SCAN with 1/ε∞ of exact exchange (DD-r²SCAN), the middle-range hybrid HISS and plain r²SCAN. Each has its own band edges and its own curves, along the line between the two charges' minima. A small v is a vacancy. These missed their lab check: half of 16 in HSE06 were 0.12 to 2.3 eV where the measured activation energy is under 0.09, so a high one doesn't show that the real capture is slow."], "members": [{"member": "v_Ga–F_i", "note": "Its own record has further notes.", "r²SCAN": 0.06}, {"member": "Li_Ga–F_i", "note": "Its own record has further notes."}, {"member": "Be_Ga–F_i", "note": "Its own record has further notes.", "HSE06": 0.01, "DD-r²SCAN": 0.0, "HISS": 0.0, "r²SCAN": 0.05}, {"member": "F_i–F_i", "HSE06": 0.0, "DD-r²SCAN": 0.0, "HISS": 0.02, "r²SCAN": 0.02}, {"member": "Mg_Ga–F_i", "HSE06": 0.03, "DD-r²SCAN": 0.07, "r²SCAN": 0.0}, {"member": "Ca_Ga–F_i", "note": "Its own record has further notes."}, {"member": "Mn_Ga–F_i", "note": "Its own record has further notes.", "DD-r²SCAN": 0.04, "HISS": 0.0}, {"member": "Cd_Ga–F_i", "note": "Its own record has further notes."}]}, {"quantity": "the classical barrier to capturing a hole, in eV, where the level is in the gap and the curves give one under 2.5", "methods_and_checks": ["DFT, in supercells of 120 to 224 sites, with the screened hybrid HSE06, r²SCAN with 1/ε∞ of exact exchange (DD-r²SCAN), the middle-range hybrid HISS and plain r²SCAN. Each has its own band edges and its own curves, along the line between the two charges' minima. A small v is a vacancy. These missed their lab check: half of 16 in HSE06 were 0.12 to 2.3 eV where the measured activation energy is under 0.09, so a high one doesn't show that the real capture is slow."], "members": [{"member": "v_Ga–F_i", "note": "Its own record has further notes. HSE06's is 0.8 to 1.6, by where the extension begins. DD-r²SCAN's, HISS's and r²SCAN's rest on an extended curve. In HSE06 the range of the hole's barrier includes an extension from a point at which two orbitals seem to mix, which tends to be too high."}, {"member": "Li_Ga–F_i", "note": "Its own record has further notes.", "HSE06": 0.0, "DD-r²SCAN": 0.01, "HISS": 0.03, "r²SCAN": 0.01}, {"member": "Be_Ga–F_i", "note": "Its own record has further notes. HSE06's, DD-r²SCAN's, HISS's and r²SCAN's rest on an extended curve."}, {"member": "F_i–F_i", "note": "HSE06's, DD-r²SCAN's, HISS's and r²SCAN's rest on an extended curve."}, {"member": "Mg_Ga–F_i", "note": "HSE06's, DD-r²SCAN's, HISS's and r²SCAN's rest on an extended curve.", "HSE06": 0.05, "r²SCAN": 0.0}, {"member": "Ca_Ga–F_i", "note": "Its own record has further notes. HSE06's is 0.1 to 0.6, by where the extension begins. HISS's rests on an extended curve. In HSE06 the range of the hole's barrier includes an extension from a point at which two orbitals seem to mix, which tends to be too high."}, {"member": "Mn_Ga–F_i", "note": "Its own record has further notes. HSE06's, DD-r²SCAN's and HISS's rest on an extended curve."}, {"member": "Cd_Ga–F_i", "note": "Its own record has further notes. HSE06's is 0.1 to 0.5, by where the extension begins. HISS's rests on an extended curve. In HSE06 the range of the hole's barrier includes an extension from a point at which two orbitals seem to mix, which tends to be too high."}]}]}